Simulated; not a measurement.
{"material": "amorphous Sn₅₆Zn₂₃Si₂₁ oxide", "family": "amorphous oxide semiconductors", "design": {"base": "Sn", "second": "Zn", "second_percent": 23, "third": "Si", "third_percent": 21, "fourth": null, "fourth_percent": 0}, "nominal_atomic_percent": {"O": 63.9, "Si": 7.58, "Sn": 20.22, "Zn": 8.3}, "method": "One cell of this glass, which learned potentials quenched from the melt and DFT then relaxed. One cell's values scatter about the glass's. Springs kept the hot anions from pairing. So fast a quench leaves more disorder than a real glass has, and the composition may really crystallise or unmix. VASP then calculated the cells in r²SCAN+rVV10 at one k-point, without spin. A cell counts as relaxed if no force is over 0.15 eV/Å. A learned potential proposes how the ions follow a strain or a field, and directions in which it slides are pinned. That can leave one cell's modulus a fifth too high. The moduli are Voigt's averages, an upper bound. Neighbours are counted within 1.32 times the cation's usual distance to its three nearest anions, and their means are over the cations. The mean bond length averages each kind of bond's median. The formation energy is from the elements' crystals and molecules, whose runs had their own cutoff and k-meshes, with no correction. The electrons' responses are plain r²SCAN's. ε∞ is from our DFT code, by perturbation theory on a 3×3×3 mesh, with the cells as VASP had relaxed them. The ions' part of κ is VASP's, with Born charges from a finite field at one k-point. The spectrum is VASP's, of independent electrons on a 3×3×3 mesh, with the empty bands raised by HSE06's shift. Tauc's line is fitted where α is 30,000 to 200,000 per cm, and no gap is given where it ends well below the cells' lowest transitions. The index is at 633 nm, from our DFT code's ε∞, with that spectrum's dispersion.", "check_against_measurements": {"summary": "Against measurements on dense films and bulk glasses of oxides and oxynitrides, this method's mean error, and its root-mean-square error in a change, were: density 1% low and 5% (45 cases); Young's modulus 18% low and 21% (29 cases); index 1% high and 3% (34 cases); dielectric constant κ 3% low and 37% (76 cases); Tauc gap 13% low and 23% (31 cases, and 1 with no value). Over amorphous materials of all sorts, they were 1% high and 2% for 50 bond lengths, and 1% high and 13% for 53 coordination numbers. No formation energy or thermal conductivity was compared. Those cases had ε∞ from VASP's finite field at one k-point, so the index and κ with our DFT code's ε∞ haven't been compared with measurements.", "properties": {"density": {"bar": "met", "least_change_taken_as_resolved": "12%"}, "Young's modulus": {"bar": "missed, with an error in a change of 21% (23% among films), against a bar of 11% and 64% for predicting no change", "least_change_taken_as_resolved": "26%"}, "refractive index": {"bar": "missed, with an error in a change of 4.1% among films, against a bar of 3.5% and 19% for predicting no change", "least_change_taken_as_resolved": "7%"}, "dielectric constant κ": {"bar": "missed, with an error in a change of 37% (45% among films), against a bar of 15% and 90% for predicting no change", "least_change_taken_as_resolved": "57%"}, "mean bond length": {"bar": "missed, with an error in a change of 2.7% among films, against a bar of 2% and 22% for predicting no change", "least_change_taken_as_resolved": "4%"}, "mean coordination number": {"bar": "missed, with an error in a change of 13% (15% among films), against a bar of 10% and 69% for predicting no change", "least_change_taken_as_resolved": "17%"}}}, "atoms_in_the_cell": {"O": 62, "Si": 7, "Sn": 20, "Zn": 8}, "density_g_per_cm3": 5.243, "youngs_modulus_gpa": 97.061, "mean_coordination": 5.0, "mean_bond_length_angstrom": 1.976, "formation_energy_ev_per_atom": -1.92, "static_dielectric_constant": 11.383, "refractive_index": 1.952, "tauc_gap_ev": 2.505, "bulk_modulus_gpa": 77.578, "shear_modulus_gpa": 37.578, "electronic_dielectric_constant": 3.646, "hse06_gap_between_levels_at_gamma_ev": 2.353, "failures": [], "structure_from_the_learned_potential": {"cubic_cell_side_angstrom": 10.914, "positions_angstrom": {"O": [[5.385, 0.448, 5.007], [1.631, 8.224, 5.014], [10.43, 6.201, 5.619], [4.81, 4.191, 10.848], [3.772, 2.484, 3.185], [10.703, 4.065, 0.728], [5.279, 7.066, 6.861], [3.004, 10.889, 3.78], [5.202, 6.274, 9.2], [5.237, 10.803, 2.458], [1.913, 4.299, 5.56], [2.065, 3.515, 10.519], [0.941, 1.074, 9.66], [1.841, 9.138, 8.799], [9.567, 3.589, 6.646], [9.781, 1.42, 1.179], [5.057, 5.606, 2.214], [6.315, 3.021, 2.548], [5.961, 5.68, 4.597], [9.756, 9.561, 9.305], [2.289, 6.441, 9.763], [8.742, 5.983, 3.506], [3.388, 5.83, 3.929], [1.14, 8.344, 0.67], [3.479, 8.146, 2.949], [4.415, 8.723, 8.962], [7.387, 4.727, 0.212], [3.354, 3.903, 7.875], [9.134, 5.904, 8.665], [7.446, 1.878, 10.337], [2.341, 5.807, 1.761], [7.552, 2.197, 4.948], [6.952, 7.27, 1.279], [6.43, 8.64, 3.714], [6.972, 4.874, 6.87], [4.137, 7.283, 0.73], [4.059, 9.418, 6.044], [9.589, 8.419, 4.331], [2.453, 6.731, 6.941], [6.365, 9.82, 0.002], [0.86, 10.086, 6.664], [6.427, 0.112, 8.644], [4.819, 3.175, 5.43], [0.613, 9.975, 2.976], [3.621, 0.896, 8.91], [9.096, 9.237, 1.396], [7.778, 7.023, 5.999], [5.637, 2.738, 8.662], [7.823, 0.001, 2.802], [4.679, 1.609, 0.344], [2.366, 1.865, 6.386], [1.648, 1.454, 1.643], [10.25, 1.272, 7.469], [3.429, 10.091, 0.354], [7.753, 1.999, 7.543], [10.404, 6.425, 0.004], [7.054, 8.083, 8.616], [0.47, 6.618, 3.388], [9.979, 0.515, 4.484], [8.242, 10.158, 6.519], [9.747, 3.141, 9.398], [0.894, 3.442, 7.888]], "Si": [[3.641, 6.608, 2.307], [6.382, 6.175, 6.075], [5.576, 7.663, 8.397], [6.848, 1.666, 8.83], [9.923, 6.841, 4.113], [2.136, 3.403, 6.866], [10.306, 2.866, 7.906]], "Sn": [[1.698, 6.209, 5.078], [7.087, 9.289, 1.695], [3.741, 2.765, 9.58], [9.25, 4.884, 10.352], [6.504, 1.259, 3.537], [8.821, 1.062, 5.997], [2.739, 8.326, 10.457], [6.282, 2.972, 0.545], [1.276, 5.39, 0.211], [0.453, 2.189, 0.269], [4.698, 4.248, 3.74], [0.337, 10.571, 8.518], [5.711, 6.066, 0.214], [9.881, 10.875, 2.454], [3.637, 1.496, 4.98], [2.39, 8.752, 6.834], [4.527, 9.502, 4.11], [4.87, 10.619, 9.91], [8.976, 5.483, 6.806], [3.4, 0.703, 1.817]], "Zn": [[0.173, 9.738, 4.874], [10.186, 8.396, 10.881], [1.32, 8.279, 2.599], [6.39, 3.056, 6.534], [8.002, 9.681, 8.457], [7.901, 8.852, 5.185], [7.011, 6.562, 3.119], [3.374, 5.776, 8.326]]}}, "structure_relaxed_by_dft": {"cubic_cell_side_angstrom": 10.897, "positions_angstrom": {"O": [[5.379, 0.443, 5.008], [1.647, 8.216, 4.991], [10.428, 6.205, 5.608], [4.78, 4.188, 10.843], [3.771, 2.475, 3.184], [10.674, 4.061, 0.752], [5.277, 7.066, 6.84], [2.994, 10.863, 3.788], [5.185, 6.252, 9.174], [5.227, 10.775, 2.454], [1.913, 4.281, 5.542], [2.045, 3.52, 10.496], [0.955, 1.056, 9.665], [1.833, 9.117, 8.782], [9.553, 3.584, 6.623], [9.761, 1.41, 1.159], [5.066, 5.605, 2.214], [6.303, 3.023, 2.545], [5.974, 5.645, 4.596], [9.742, 9.541, 9.276], [2.27, 6.42, 9.752], [8.726, 5.97, 3.499], [3.396, 5.826, 3.933], [1.14, 8.303, 0.678], [3.484, 8.134, 2.942], [4.403, 8.704, 8.942], [7.369, 4.713, 0.196], [3.347, 3.885, 7.863], [9.169, 5.886, 8.651], [7.43, 1.862, 10.341], [2.355, 5.764, 1.772], [7.53, 2.209, 4.941], [6.941, 7.266, 1.252], [6.422, 8.616, 3.703], [6.973, 4.874, 6.886], [4.123, 7.264, 0.722], [4.066, 9.402, 6.043], [9.589, 8.416, 4.303], [2.447, 6.716, 6.928], [6.352, 9.815, 10.892], [0.876, 10.082, 6.644], [6.404, 0.114, 8.617], [4.799, 3.175, 5.439], [0.628, 9.987, 2.946], [3.603, 0.889, 8.877], [9.08, 9.23, 1.389], [7.778, 7.019, 5.993], [5.623, 2.74, 8.672], [7.803, 0.016, 2.784], [4.661, 1.598, 0.347], [2.347, 1.845, 6.38], [1.649, 1.477, 1.646], [10.241, 1.27, 7.46], [3.415, 10.069, 0.355], [7.753, 2.004, 7.548], [10.369, 6.426, 0.026], [7.048, 8.056, 8.633], [0.48, 6.597, 3.371], [9.958, 0.532, 4.472], [8.215, 10.154, 6.502], [9.733, 3.136, 9.395], [0.888, 3.442, 7.88]], "Si": [[3.646, 6.596, 2.305], [6.384, 6.165, 6.068], [5.567, 7.646, 8.382], [6.838, 1.665, 8.827], [9.915, 6.83, 4.093], [2.127, 3.39, 6.855], [10.283, 2.865, 7.896]], "Sn": [[1.698, 6.193, 5.064], [7.072, 9.281, 1.685], [3.714, 2.753, 9.572], [9.234, 4.88, 10.348], [6.488, 1.263, 3.534], [8.807, 1.078, 5.987], [2.731, 8.305, 10.436], [6.253, 2.967, 0.542], [1.257, 5.397, 0.235], [0.449, 2.197, 0.266], [4.691, 4.241, 3.737], [0.345, 10.557, 8.5], [5.695, 6.054, 0.204], [9.86, 10.864, 2.448], [3.632, 1.491, 4.984], [2.392, 8.734, 6.818], [4.526, 9.481, 4.106], [4.85, 10.598, 9.884], [8.978, 5.484, 6.793], [3.386, 0.692, 1.819]], "Zn": [[0.198, 9.753, 4.852], [10.169, 8.395, 10.866], [1.324, 8.274, 2.612], [6.382, 3.061, 6.534], [7.979, 9.669, 8.439], [7.907, 8.845, 5.166], [6.997, 6.555, 3.099], [3.357, 5.755, 8.316]]}}, "run_times": ["r²SCAN response to a field in our DFT code, 4 runs (97 to 102 atoms): 28 to 34 s each on one H100."]}